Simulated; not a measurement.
{"formula": "VPt3", "space_group": "Pm-3m", "property": "shifts of the vibrations at Γ with pressure", "method": {"name": "harmonic modes at Γ, from force constants by displacements in r²SCAN, in cells with 2% less and more volume, with the shape and atoms relaxed, in the same magnetic order", "program": "The DFT code, with our own scripts for the modes and their slopes", "known_error": "In our only test on a metal, Sb, the slope was nearly twice the measured one, while in 14 insulators without moments, half of 62 measured slopes, all under 10 cm⁻¹ per GPa, were met within 0.4."}, "notes": ["A Grüneisen parameter is −d ln ν/d ln V, and a slope is that times the frequency over the bulk modulus, both at zero pressure and 0 K.", "In our tests, two codes' Grüneisen parameters differed by up to 0.15 for lines above 170 cm⁻¹, and mostly by up to 0.4 for those from 90 to 150, and none under 90 was compared. For a line near 90 cm⁻¹ that pressure softens fast, they were −5.9 and −4.4.", "The k-points can move a metal's low modes far: in our tests a denser mesh raised one by half in one metal, and made a large imaginary one real in another.", "The values leave out spin–orbit coupling.", "The remaining notes are on the crystal's structure and ground state.", "r²SCAN can give a metal moments that are too large, or that the real one lacks, and can choose the wrong order."], "caution": "Some of these results are doubtful; see the notes after them.", "structure": {"cell": {"a": 3.899}, "sites": [["V", "1a", 0, 0, 0], ["Pt", "3c", 0, 0.5, 0.5]], "relaxed_in": "r²SCAN", "starting_structure": "a measured one from the Crystallography Open Database"}, "values": {"highest_mode_slope_cm-1_per_GPa": 2.3, "highest_mode_gruneisen_parameter": 3.04, "least_gruneisen_parameter_of_modes_from_50_cm-1": 2.36, "modes": [{"frequency_cm-1": 114, "symmetry": "T2u", "allowed_in": "neither Raman nor infrared", "gruneisen_parameter": 2.6, "slope_cm-1_per_GPa": 1.2, "kinetic_energy_and_motion": "Pt 100%"}, {"frequency_cm-1": 174, "symmetry": "T1u", "allowed_in": "infrared", "gruneisen_parameter": 2.36, "slope_cm-1_per_GPa": 1.6, "kinetic_energy_and_motion": "Pt 54%, V 46%"}, {"frequency_cm-1": 187, "symmetry": "T1u", "allowed_in": "infrared", "gruneisen_parameter": 3.04, "slope_cm-1_per_GPa": 2.3, "kinetic_energy_and_motion": "Pt 54%, V 46%"}], "bulk_modulus_GPa": 249}, "ground_state": {"method": "r²SCAN", "program": "dft", "energy_above_hull_meV_per_atom": 0, "magnetic_order": "ferromagnetic"}, "notes_on_the_results": {"notes": ["If it's really a metal, free electrons largely hide the infrared lines.", "A separate calculation of its harmonic spectrum, by frozen waves, found no imaginary mode at its own wavevectors."]}, "run_times": {"this_property": ["r²SCAN relaxation in a fixed cell, 3 runs (4 atoms, 3,456 k-points, spin-polarised, 1 step): 10 to 15 s each on 16 vCPUs, summing to 36 s.", "r²SCAN finite-difference Γ-point phonons with their ground state, 3 runs (4 atoms, 3,456 k-points, spin-polarised): 74 to 83 s each on 16 vCPUs, summing to 4.0 min.", "Together these used 73 vCPU-minutes."]}}